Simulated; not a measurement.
{"formula": "CaV2O4", "space_group": "P2_1/c", "property": "vacancy", "of": {"defect": "Ca vacancy", "charge": 0}, "method": {"name": "r²SCAN+U (U = 1 eV on V) supercell, relaxed in a fixed cell", "program": "dft"}, "notes": ["It is in an antiferromagnetic supercell of 112 atoms that repeats every 10.9 Å.", "In the compound the chemical potential of Ca is at most its element's, and wherever it is lower, the vacancy costs less by as much.", "Only the neutral defect was calculated, though in a crystal with a gap a charged one may cost less.", "The remaining notes are on the crystal's structure and ground state.", "In our tests on oxides, the gap in r²SCAN with a U missed measured ones by 0.5 eV on average, and was about as often too wide as too narrow.", "r²SCAN+U can choose the wrong magnetic order, or give one to a crystal that really has none.", "With a U, an order of the d orbitals can distort a crystal far more than it really does."], "values": {"formation_energy_with_its_atom_put_in_its_element_eV": 4.54, "element_as": "fcc Ca (space group Fm-3m)", "change_of_net_moment_muB": 2.0}, "structure": {"cell": {"a": 3.022, "b": 10.664, "c": 9.205, "beta": 90.95}, "sites": [["Ca", "4e", 0.2388, 0.154, 0.2455], ["V", "4e", 0.2512, 0.1124, 0.5673], ["V", "4e", 0.2543, 0.6042, 0.5803], ["O", "4e", 0.223, 0.2185, 0.9788], ["O", "4e", 0.2495, 0.5722, 0.0807], ["O", "4e", 0.2604, 0.5254, 0.3821], ["O", "4e", 0.2699, 0.6632, 0.7897]], "relaxed_in": "r²SCAN+U (U = 1 eV on V)", "starting_structure": "a measured one from the Crystallography Open Database"}, "ground_state": {"method": "r²SCAN+U", "program": "dft", "energy_above_hull_meV_per_atom": 0, "magnetic_order": "antiferromagnetic"}, "notes_on_the_results": {"notes": ["Relaxing moves the nearest atoms: 8 O by 0.04 to 0.19 Å outwards.", "The crystal's gap in r²SCAN+U is 1.22 eV, and the vacancy leaves 4.0 empty states in it, about 0.7 eV above the valence band.", "If Ca's charge in the crystal is +2, as was assumed, its vacancy leaves two holes. A U can hold them on single atoms, so relaxations were started with them on chosen atoms, and with none chosen. In the lowest, they go mainly to 1 V at 3.1 Å and 1 V at 3.4 Å from the empty site. The moment within those atoms' spheres is 0.8 μB, against 1.5 in the crystal. Of the three starts, one ended in that state. The start on 2 V at 3.0 Å ended with them on 2 V at 3.0 Å, 0.25 eV higher. The start on 1 V at 3.0 Å and 1 V at 4.3 Å ended with them on 1 V at 3.0 Å and 1 V at 4.3 Å, 0.30 eV higher, and with a net moment of 0.0 μB in the cell against the lowest's 2.0. No start put a lone hole on a single anion. Other placements may be lower.", "A learned potential (PET-OMat) gave DFT its first guess, and found no other low minimum by pushing the atoms around this vacancy. Two further starting structures for DFT had a new bond between two of the vacancy's anions. Those gave no clearly lower form. Also relaxed: the same site from a starting structure with bonded anions, 0.11 eV higher (its largest move is Ca's 0.25 Å); the same site from a starting structure with bonded anions, 0.20 eV higher (its largest move is Ca's 0.24 Å).", "The remaining notes are on the crystal's structure and ground state.", "The crystal's relaxation began in space group Pnma with 28 atoms in the primitive cell, and didn't keep that symmetry."]}, "run_times": {"this_property": ["The learned potential PET-OMat, relaxations of a supercell with a vacancy (111 atoms, 1 defect position): 46 s on 16 vCPUs (AMD EPYC).", "r²SCAN+U relaxation in a fixed cell, 11 runs (4 k-points, spin-polarised): from 2.1 min (112 atoms, 6 steps) to 11 min (111 atoms, 19 steps) on 16 vCPUs (AMD EPYC), summing to 90 min.", "r²SCAN+U single point, 4 runs (spin-polarised): from 18 s (56 atoms, 8 k-points) to 3.7 min (111 atoms, 16 k-points) on 16 vCPUs (AMD EPYC), summing to 7.9 min.", "Together these used 26 vCPU-hours.", "Its runs, timed or not, include those on the perfect crystal, but not any shared ones behind its element's energy."]}}